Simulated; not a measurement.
{"material": "amorphous Al₆₄Hf₃₆ oxide", "nominal_atomic_percent": {"Al": 23.88, "Hf": 13.43, "O": 62.69}, "how_its_cells_were_made": "The learned potential PET-MAD-S 1.6 cooled 6 melts of about 100 atoms (starting temperature 4100 to 4300 K) at 89 to 95 K/ps, with its pressure corrected to DFT's, to 45% of their starting temperature, and then to 300 K in a few ps. VASP, in r²SCAN+rVV10 without spin, then relaxed each glass's atoms and volume at 0 K. Springs kept the hot anions from pairing. So fast a quench leaves more disorder than a real glass has, and the composition may really crystallise or unmix.", "cell": "Number 6 of 6. One cell's values scatter about the glass's.", "atoms_in_the_cell": {"Al": 24, "Hf": 14, "O": 64}, "structure": {"method": "A learned potential's quench, last relaxed in r²SCAN+rVV10 by our DFT code.", "cubic_cell_side_angstrom": 10.396, "positions_angstrom": {"Al": [[5.26, 2.27, 0.71], [4.66, 4.71, 4.52], [2.39, 9.75, 10.14], [3.95, 1.53, 6.11], [6.38, 0.73, 5.27], [2.26, 3.91, 2.2], [1.51, 1.2, 4.08], [5.7, 10.18, 2.44], [5.98, 6.95, 2.58], [4.94, 0.97, 8.46], [7.57, 2.92, 9.64], [0.08, 8.03, 9.45], [8.74, 8.13, 3.8], [0.79, 6.39, 3.55], [0.36, 4.05, 4.83], [9.72, 2.85, 1.31], [3.09, 7.24, 8.86], [5.02, 8.93, 7.15], [6.45, 7.85, 5.23], [9.94, 0.63, 9.64], [8.12, 5.84, 0.35], [7.18, 4.1, 2.67], [4.01, 5.07, 0.34], [4.1, 2.25, 3.47]], "Hf": [[8.73, 1.37, 3.68], [9.95, 2.34, 6.84], [3.29, 7.46, 5.17], [1.88, 9.83, 6.84], [3.26, 7.6, 1.61], [6.17, 5.91, 8.32], [8.82, 9.39, 6.74], [3.1, 4.12, 7.13], [7.03, 3.47, 6.37], [0.57, 5.12, 9.97], [2.23, 2.25, 9.7], [0.25, 9.68, 2.05], [9.43, 5.98, 6.74], [7.36, 9.21, 9.82]], "O": [[8.02, 1.66, 5.59], [7.1, 7.22, 9.84], [10.04, 4.91, 8.23], [6.71, 9.92, 1.03], [4.71, 0.95, 4.56], [5.76, 1.67, 6.74], [6.57, 3.21, 1.3], [9.31, 9.78, 3.78], [1.43, 6.83, 9.12], [10.33, 0.21, 6.46], [4.18, 5.83, 9.1], [3.61, 8.37, 10.08], [6.38, 3.91, 4.32], [3.92, 10.38, 7.17], [3.41, 5.56, 5.69], [0.09, 2.16, 4.64], [9.52, 9.37, 0.05], [8.21, 2.8, 7.91], [0.97, 4.63, 3.22], [8.7, 3.23, 2.83], [4.85, 6.28, 1.32], [9.16, 4.02, 5.72], [2.27, 1.03, 5.65], [6.9, 0.57, 3.53], [2.37, 2.3, 3.05], [5.84, 9.72, 8.57], [7.54, 5.4, 6.94], [8.9, 1.93, 10.37], [4.81, 8.7, 5.3], [6.02, 1.94, 9.54], [3.85, 3.31, 0.36], [7.33, 5.8, 2.06], [2.11, 4.16, 8.9], [1.58, 8.58, 0.96], [1.1, 3.29, 0.82], [0.53, 1.77, 8.52], [9.29, 4.44, 0.61], [4.74, 1.26, 2.04], [1.28, 9.36, 8.74], [4.75, 8.62, 2.44], [4.02, 4.08, 2.94], [7.14, 4.7, 9.63], [8.44, 7.58, 5.47], [9.54, 7.84, 7.84], [1.27, 3.59, 6.33], [3.59, 0.68, 9.79], [3.51, 2.28, 7.86], [5.33, 4.35, 7.23], [3.91, 3.17, 5.3], [1.17, 0.63, 0.26], [2.41, 7.04, 3.37], [2.41, 5.53, 1.04], [1.68, 10.08, 3.25], [0.34, 5.92, 5.19], [6.08, 7.46, 7.03], [10.07, 7.53, 2.84], [9.67, 6.73, 10.39], [5.34, 6.4, 4.22], [1.59, 8.43, 5.58], [7.04, 8.1, 3.46], [8.56, 10.37, 8.44], [3.43, 7.95, 7.32], [10.04, 1.24, 2.15], [6.95, 9.6, 5.96]]}}, "density": {"method": "The volume that VASP's r²SCAN+rVV10 gave after the learned potential's quench.", "known_error": "It was 4% from the measured density (root mean square) in 45 oxide glasses and dense films.", "g_per_cm3": 6.16}, "thermal_conductivity": {"method": "Calculated by the harmonic theory of Allen and Feldman, in r²SCAN+rVV10 without spin, by our plane-wave PAW DFT code. That relaxed the cell's atoms again at its volume, to 0.003 eV/Å, and found its force constants by perturbation theory, at 500 eV and Γ. They were interpolated to 4×4×4 wavevectors, with the long-ranged forces of the Born charges. A mode's diffusivity sums its couplings to the others by the heat flux, and we gave that sum's delta function a Gaussian's standard deviation of 1.4 meV, which is four spacings of the lower half of the modes. The modes have Bose–Einstein statistics, and the structure is frozen at every temperature. Anharmonicity, the long free paths of sound waves, any electrons' heat and a film's interfaces are left out.", "known_error": "It usually reads low, and it failed its check on films. For about 55 bulk oxide glasses at room temperature, it gave a median 0.8 of the measured value, and 0.65 to 1.1 for eight in ten. About a quarter of those were measured as diffusivities, which we multiplied by our own heat capacities. For 19 oxide and nitride films the median was 0.8 too, but that range was 0.5 to 1.6, and it predicted the changes between one laboratory's films no better than assuming none. In–Zn and In–Ga–Zn oxides read 0.45 to 0.75, and no oxide of Hf or Zr could be checked. Other temperatures are nearly unchecked, and the cold values can be much lower still, as Si₃N₄'s was at 100 K.", "at_300_k_w_per_m_k": 0.971, "along_x_y_and_z_at_300_k_w_per_m_k": [0.969, 1.02, 0.924], "by_temperature_w_per_m_k": {"100 K": 0.37, "150 K": 0.574, "200 K": 0.743, "250 K": 0.873, "300 K": 0.971, "400 K": 1.1, "500 K": 1.17, "600 K": 1.22}}, "dielectric_response": {"method": "Perturbation theory in r²SCAN+rVV10 by our DFT code, on a shifted 2×2×2 mesh, with the ions' part from the harmonic modes at Γ. One soft mode can dominate that part in a cell.", "known_error": "These weren't themselves checked against measurements. In 356 oxide cells both constants were a median 2% above those of a method in VASP, whose static constant erred by about 25% against measured oxides. That one was 1.6 to 1.8 times too high for five of nine films with much La or Zr, and only 0.4 to 0.6 of the four highest measured constants, those of Nb₂O₅, SrTa₂O₆, LaLuO₃ and a bismuth borate.", "electronic_dielectric_constant": 3.52, "static_dielectric_constant": 12.7, "mean_born_charges_e": {"Al": 2.96, "Hf": 4.62, "O": -2.12}}, "run_times": ["r²SCAN+rVV10 relaxation, perturbation theory with a field and Allen–Feldman sums in our DFT code (102 atoms): 546 s on 16 vCPUs (AMD EPYC)."]}